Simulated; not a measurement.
{"material": "amorphous SiO₂/largely crystalline HfO₂ with an oxide layer of 75% Sc and 25% Ta", "family": "dipole layers between amorphous silica and largely crystalline hafnia", "design": {"dopant": "Ta", "codopant": "Sc", "share": 75}, "added_cations_1e14_per_cm2": {"Sc": 5.44, "Ta": 1.81}, "method": "Learned potentials made this structure. NEP89 quenched the two films, and PET-MAD relaxed them, and then, with every mass set to 25 u, melted the middle of the stack at 5000 K, held it at 3200 K for 4.5 ps, cooled it to 1400 K in 9 ps and then to 100 K, and relaxed it. r²SCAN at 500 eV (PAW, Γ point, dipole correction) then relaxed it for up to 12 steps, towards 0.12 eV/Å. Atoms tagged 0 stayed where the potentials put them, and those tagged 2 moved as one body. The undoped stacks' and crystalline oxides' values were calculated beforehand in the DFT code, with the same PAW files. A threshold shift is the vacuum step of a blank, which is the same stack with a layer of HfO₂, less this stack's.", "check_against_measurements": "This method missed its check: for six elements, differences between mean shifts were 0.32 V off, where 0.25 was allowed and predicting no change gives 0.44. That supports a large change's direction, and not its size. The other quantities are unchecked. Measured with Sc alone, in other stacks: −0.05 V for a whole film of its oxide, with fixed charge taken out (Adachi et al., ECS Transactions 11(4), 157, 2007).", "limits": "There is no silicon channel, gate metal or fixed charge, and the layer was put at the interface by hand. The potentials have no explicit long-range electrostatics. PET-MAD's energies favour large dipoles more than r²SCAN's do, so it probably exaggerates differences between layers. The slab's free faces can set its gap. The melt's height is fixed by an assumed volume for each oxide, which the added thickness mostly repeats.", "note": "This is one small glass. Its step scatters from glass to glass by 0.6 to 1.2 V, depending on the layer, so only the mean of many is a prediction. A state's shares are as the DFT code divides it among the atoms, and another division would give other shares.", "zero_of_the_shifts": "The blank only adds HfO₂ to HfO₂, which should shift nothing, yet its vacuum step lies 0.26 ± 0.05 V from that of the stack with no layer, for an unknown cause. So the zero of these shifts is unsure by about that much, and those from the blank were mostly more negative than the measured ones. This layer's mean shift is negative from the blank and positive from the stack with no layer, so the calculation doesn't show which way it moves a threshold.", "threshold_shift_of_all_cells_V": {"mean": -0.131, "standard_error": 0.081, "cells": 126, "mean_from_the_stack_with_no_layer": 0.129}, "r2SCAN": {"vacuum_step_hafnia_less_silica_eV": -2.289, "slab_gap_eV": 3.765, "highest_filled_state_shares": {"O": 0.94, "Si": 0.02, "Hf": 0.0, "Ta": 0.01, "Sc": 0.02}, "lowest_empty_state_shares": {"O": 0.39, "Si": 0.0, "Hf": 0.61, "Ta": 0.0, "Sc": 0.0}, "threshold_shift_V": 0.464, "largest_force_left_eV_per_angstrom": 0.062, "dopants": {"Sc": {"effective_coordination_number": 4.69, "oxygen_bond_angstrom": 2.059, "share_of_its_oxygens_on_Si": 0.36, "share_of_its_oxygens_on_Hf": 0.5}, "Ta": {"effective_coordination_number": 4.39, "oxygen_bond_angstrom": 1.885, "share_of_its_oxygens_on_Si": 0.44, "share_of_its_oxygens_on_Hf": 0.33}}, "Si_O_Si_bridges": 42, "oxygens_on_one_Si": 12, "O_O_bonds": 0}, "structure_from_the_learned_potentials": {"cell_angstrom": [10.5, 10.5, 29.0], "elements": "O Si O O O O O O Si Si O O O Si O O O Si O O Si O O O Si Si O Si Si Si Si O O O O O O Si Si O Si O Si O O O O O Si Si O O O Si O O O Si O O Si O Si O O Si Si O O O O O Hf O O O Hf O O O O O O O O O Hf O Hf O O O O O O O Hf O O O O O Hf O Hf O O O Hf O Hf Hf Hf O O O Hf O Hf Hf O O O Hf Hf O Hf O Hf O O Hf O O O Hf O Hf Hf Hf O Hf O O O O Ta Sc O O O O Sc O O O O Sc Sc Sc O O Sc Ta O O", "tags": "1100001100011111010100011011000110001000100101011100010010010101011010002121112222112222121221221112211112122222121211112112212221221111121221111111111111111111111111", "positions_angstrom": [[1.138, 4.448, 11.544], [0.622, 1.324, 9.261], [7.84, 9.416, 5.689], [8.157, 5.403, 7.479], [1.144, 0.239, 5.936], [3.814, 4.537, 5.677], [7.76, 6.532, 11.77], [6.878, 0.845, 9.677], [5.002, 1.686, 6.212], [2.759, 5.348, 6.639], [5.724, 2.92, 5.466], [6.428, 4.315, 12.115], [6.824, 8.571, 10.1], [6.808, 7.914, 11.613], [9.071, 4.073, 12.001], [8.053, 5.045, 14.101], [7.448, 3.324, 8.987], [10.24, 3.989, 10.87], [1.737, 1.59, 8.058], [7.496, 9.083, 12.495], [8.158, 5.497, 5.851], [0.932, 2.723, 5.738], [3.029, 6.828, 6.058], [9.543, 4.939, 9.73], [0.822, 9.561, 11.257], [9.995, 9.21, 8.742], [10.232, 8.769, 10.308], [2.483, 3.775, 12.19], [6.322, 9.556, 6.255], [4.019, 7.942, 6.673], [8.679, 4.283, 8.529], [5.376, 5.564, 9.979], [8.418, 2.674, 16.363], [1.177, 5.092, 6.538], [6.14, 9.698, 7.873], [0.122, 8.522, 5.693], [2.665, 2.248, 11.846], [4.744, 5.787, 8.535], [5.435, 4.437, 5.92], [9.903, 0.354, 8.791], [8.734, 6.232, 15.097], [5.652, 0.36, 5.595], [0.051, 3.935, 6.316], [4.028, 7.703, 18.132], [9.838, 3.474, 7.711], [5.226, 2.918, 10.211], [8.956, 8.503, 7.729], [1.41, 0.35, 10.329], [10.205, 10.392, 14.069], [6.248, 2.228, 9.127], [4.578, 7.365, 8.11], [5.369, 8.294, 5.842], [9.338, 4.465, 5.362], [7.839, 5.055, 12.434], [8.583, 6.984, 5.451], [2.973, 9.179, 6.583], [0.038, 2.556, 10.141], [1.333, 9.26, 6.54], [5.412, 1.902, 7.757], [3.803, 4.598, 11.744], [9.041, 8.372, 6.107], [4.657, 10.184, 10.194], [1.845, 1.586, 6.438], [8.651, 0.25, 14.274], [5.596, 4.886, 7.482], [5.216, 4.329, 11.038], [6.081, 9.896, 9.495], [3.397, 1.702, 6.029], [2.258, 8.995, 11.689], [3.217, 5.222, 8.222], [0.969, 8.95, 8.097], [6.674, 5.241, 5.222], [6.453, 7.708, 23.352], [0.595, 1.086, 14.841], [10.41, 5.969, 23.726], [1.226, 5.798, 19.514], [1.366, 7.619, 15.555], [9.31, 2.343, 20.112], [2.351, 9.465, 23.773], [5.156, 9.457, 23.722], [2.67, 4.21, 21.949], [10.45, 4.221, 21.762], [3.952, 2.489, 20.031], [6.867, 0.455, 18.623], [2.352, 5.96, 23.767], [7.926, 0.711, 21.961], [6.452, 0.708, 23.349], [7.598, 9.462, 23.778], [0.036, 4.047, 19.592], [10.457, 0.712, 21.765], [10.309, 6.271, 15.299], [10.402, 2.473, 23.716], [2.676, 0.71, 21.958], [1.503, 7.714, 17.803], [5.207, 7.702, 21.764], [7.928, 7.715, 21.968], [2.79, 9.498, 18.172], [6.34, 3.753, 17.769], [7.664, 9.428, 16.326], [5.199, 4.207, 21.756], [2.346, 2.464, 23.768], [2.609, 9.424, 16.167], [5.282, 0.858, 19.688], [9.367, 9.487, 20.052], [2.611, 2.364, 18.329], [10.458, 7.726, 21.773], [7.886, 5.812, 16.458], [7.922, 4.216, 21.956], [3.79, 5.959, 22.239], [7.593, 2.462, 23.767], [9.04, 5.965, 22.252], [1.202, 4.214, 23.345], [2.776, 6.082, 18.29], [5.205, 0.704, 21.761], [1.442, 0.699, 17.916], [5.155, 5.953, 23.718], [5.284, 7.581, 19.698], [2.926, 2.388, 16.098], [0.198, 7.726, 19.592], [8.087, 6.161, 18.508], [5.151, 2.46, 23.714], [6.951, 8.087, 18.822], [4.331, 9.456, 20.045], [1.208, 7.715, 23.356], [1.203, 0.714, 23.35], [3.978, 5.924, 20.054], [3.792, 9.461, 22.244], [7.598, 5.958, 23.776], [9.036, 2.465, 22.242], [6.452, 5.795, 19.632], [10.408, 9.473, 23.736], [3.786, 2.461, 22.238], [3.657, 4.197, 18.037], [0.811, 3.357, 17.685], [6.468, 2.55, 19.994], [8.206, 9.536, 18.128], [2.468, 5.697, 16.296], [6.448, 4.209, 23.344], [0.194, 0.678, 19.654], [9.044, 9.465, 22.256], [2.677, 7.713, 21.96], [5.295, 4.113, 19.508], [1.351, 2.411, 19.943], [9.311, 6.147, 20.154], [0.049, 10.277, 12.488], [9.382, 7.727, 18.071], [7.328, 9.264, 14.419], [3.94, 8.488, 13.223], [5.509, 9.178, 14.474], [8.885, 4.295, 18.511], [1.438, 9.418, 19.751], [2.436, 4.025, 13.841], [2.61, 0.555, 15.053], [8.103, 7.55, 14.492], [5.315, 7.603, 12.122], [0.199, 9.038, 14.802], [2.683, 7.375, 14.209], [7.876, 2.417, 18.503], [10.256, 1.991, 16.54], [7.011, 4.002, 15.931], [9.415, 0.797, 18.005], [3.454, 0.057, 13.406], [3.276, 0.418, 11.391], [3.27, 4.158, 15.494], [5.058, 4.251, 15.221], [3.967, 0.737, 18.138]]}, "structure_after_r2SCAN": {"cell_angstrom": [10.5, 10.5, 29.0], "elements": "O Si O O O O O O Si Si O O O Si O O O Si O O Si O O O Si Si O Si Si Si Si O O O O O O Si Si O Si O Si O O O O O Si Si O O O Si O O O Si O O Si O Si O O Si Si O O O O O Hf O O O Hf O O O O O O O O O Hf O Hf O O O O O O O Hf O O O O O Hf O Hf O O O Hf O Hf Hf Hf O O O Hf O Hf Hf O O O Hf Hf O Hf O Hf O O Hf O O O Hf O Hf Hf Hf O Hf O O O O Ta Sc O O O O Sc O O O O Sc Sc Sc O O Sc Ta O O", "tags": "1100001100011111010100011011000110001000100101011100010010010101011010002121112222112222121221221112211112122222121211112112212221221111121221111111111111111111111111", "positions_angstrom": [[1.106, 4.436, 11.548], [0.631, 1.309, 9.256], [7.84, 9.416, 5.689], [8.157, 5.403, 7.479], [1.144, 0.239, 5.936], [3.814, 4.537, 5.677], [7.734, 6.412, 11.721], [6.876, 0.83, 9.681], [5.002, 1.686, 6.212], [2.759, 5.348, 6.639], [5.724, 2.92, 5.466], [6.378, 4.211, 12.084], [6.839, 8.541, 10.093], [6.814, 7.812, 11.571], [9.036, 3.971, 11.975], [7.95, 4.908, 14.056], [7.448, 3.324, 8.987], [10.223, 3.955, 10.861], [1.737, 1.59, 8.058], [7.576, 8.91, 12.49], [8.158, 5.497, 5.851], [0.932, 2.723, 5.738], [3.029, 6.828, 6.058], [9.539, 4.928, 9.74], [0.828, 9.489, 11.207], [9.995, 9.21, 8.742], [10.211, 8.721, 10.286], [2.45, 3.733, 12.157], [6.322, 9.556, 6.255], [4.019, 7.942, 6.673], [8.679, 4.283, 8.529], [5.364, 5.535, 9.98], [8.226, 2.426, 16.335], [1.177, 5.092, 6.538], [6.14, 9.698, 7.873], [0.122, 8.522, 5.693], [2.643, 2.222, 11.755], [4.744, 5.787, 8.535], [5.435, 4.437, 5.92], [9.903, 0.354, 8.791], [8.555, 6.093, 15.077], [5.652, 0.36, 5.595], [0.051, 3.935, 6.316], [3.82, 7.471, 18.063], [9.838, 3.474, 7.711], [5.189, 2.884, 10.175], [8.956, 8.503, 7.729], [1.406, 0.3, 10.306], [10.12, 10.254, 13.993], [6.253, 2.215, 9.118], [4.578, 7.365, 8.11], [5.369, 8.294, 5.842], [9.338, 4.465, 5.362], [7.789, 4.938, 12.391], [8.583, 6.984, 5.451], [2.973, 9.179, 6.583], [0.047, 2.531, 10.139], [1.333, 9.26, 6.54], [5.412, 1.902, 7.757], [3.769, 4.566, 11.735], [9.041, 8.372, 6.107], [4.673, 10.132, 10.211], [1.845, 1.586, 6.438], [8.576, 0.165, 14.19], [5.596, 4.886, 7.482], [5.172, 4.284, 11.008], [6.095, 9.873, 9.494], [3.397, 1.702, 6.029], [2.262, 8.893, 11.589], [3.217, 5.222, 8.222], [0.969, 8.95, 8.097], [6.674, 5.241, 5.222], [6.257, 7.464, 23.286], [0.511, 0.9, 14.818], [10.213, 5.726, 23.659], [1.006, 5.553, 19.417], [1.246, 7.472, 15.435], [9.105, 2.095, 20.058], [2.155, 9.222, 23.706], [4.96, 9.213, 23.655], [2.474, 3.966, 21.882], [10.254, 3.978, 21.696], [3.74, 2.267, 19.951], [6.681, 0.19, 18.651], [2.156, 5.716, 23.7], [7.729, 0.468, 21.895], [6.255, 0.465, 23.282], [7.401, 9.218, 23.712], [-0.161, 3.802, 19.521], [10.26, 0.469, 21.699], [10.134, 6.177, 15.224], [10.205, 2.229, 23.65], [2.479, 0.467, 21.891], [1.294, 7.511, 17.747], [5.01, 7.459, 21.697], [7.732, 7.472, 21.901], [2.584, 9.26, 18.119], [6.16, 3.57, 17.706], [7.558, 9.416, 16.261], [5.003, 3.964, 21.69], [2.149, 2.221, 23.701], [2.438, 9.212, 16.113], [5.064, 0.621, 19.626], [9.159, 9.24, 19.998], [2.41, 2.125, 18.254], [10.262, 7.483, 21.706], [7.771, 5.556, 16.434], [7.726, 3.973, 21.889], [3.594, 5.716, 22.173], [7.396, 2.218, 23.701], [8.844, 5.722, 22.185], [1.006, 3.97, 23.279], [2.556, 5.872, 18.202], [5.009, 0.46, 21.694], [1.24, 0.464, 17.853], [4.958, 5.709, 23.651], [5.074, 7.341, 19.624], [2.772, 2.185, 16.057], [-0.013, 7.49, 19.518], [7.871, 5.916, 18.468], [4.954, 2.217, 23.648], [6.71, 7.822, 18.672], [4.115, 9.216, 19.985], [1.012, 7.472, 23.289], [1.006, 0.47, 23.284], [3.757, 5.69, 19.972], [3.595, 9.217, 22.178], [7.401, 5.715, 23.71], [8.839, 2.222, 22.176], [6.239, 5.564, 19.604], [10.211, 9.23, 23.67], [3.59, 2.218, 22.171], [3.443, 3.979, 17.917], [0.594, 3.112, 17.624], [6.246, 2.325, 19.914], [8.004, 9.294, 18.084], [2.333, 5.562, 16.191], [6.252, 3.966, 23.278], [-0.004, 0.44, 19.597], [8.848, 9.222, 22.19], [2.48, 7.469, 21.894], [5.09, 3.888, 19.419], [1.152, 2.17, 19.88], [9.101, 5.927, 20.096], [0.068, 10.194, 12.446], [9.166, 7.487, 18.013], [7.234, 9.182, 14.364], [3.836, 8.388, 13.073], [5.422, 9.231, 14.334], [8.672, 4.048, 18.495], [1.231, 9.186, 19.7], [2.376, 3.879, 13.814], [2.521, 0.376, 15.014], [7.772, 7.387, 14.605], [5.315, 7.533, 12.077], [0.022, 8.865, 14.709], [2.554, 7.294, 14.072], [7.678, 2.172, 18.454], [10.064, 1.719, 16.479], [6.879, 3.785, 15.866], [9.216, 0.563, 17.974], [3.328, -0.041, 13.342], [3.26, 0.396, 11.344], [3.156, 3.968, 15.495], [4.932, 4.057, 15.195], [3.77, 0.5, 18.065]]}, "run_times": ["melt and quench of 2 cells with the learned potential PET-MAD, 64 runs (166 atoms): 2,144 to 5,477 s each on 4 vCPUs (AMD EPYC, Intel Xeon).", "r²SCAN relaxation, 127 runs (166 atoms): 121 to 1,001 s each on 16 vCPUs (AMD EPYC, Intel Xeon).", "HSE06 single point, 4 runs (166 atoms): 422 to 528 s each on 16 vCPUs (AMD EPYC)."]}